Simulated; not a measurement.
{"property": "capture of carriers at a defect's level", "host": "rhombohedral LaAlO₃", "formula": "LaAlO3", "space_group": "R-3c", "defect": "a vacancy of La", "symbol": "v_La", "level": "(+1/0)", "series": ["Capture at the levels of v_La in rhombohedral LaAlO₃", "Capture at the (+1/0) level of v_La in rhombohedral LaAlO₃, alone and with a neighbouring defect", "Capture at the (+1/0) level of defects on a site of La in rhombohedral LaAlO₃", "Capture at the (+1/0) level of a vacancy on a cation's site, in several hosts"], "method": "Every value is calculated by DFT, and not measured, in our plane-wave PAW DFT code. Each is under its method's name: the screened hybrid HSE06; DD-r²SCAN, which is r²SCAN with a share of 1/ε∞ = 0.226 of unscreened exact exchange; the middle-range hybrid HISS; or plain r²SCAN, whose gap is too narrow. The cell has 160 sites, on r²SCAN's lattice, with one mean-value k-point and smooth cutoffs centred on 510 eV (HSE06 and HISS) and 540 eV (DD-r²SCAN and r²SCAN). Each charge's start came from a search of many sites, shapes and spins in r²SCAN and HSE06, on an earlier build. HSE06 relaxed those starts. To find two states that a downhill path joins, one charge's structure is then given the other charge and relaxed. Each method relaxed both states at those spins, and followed each along the line through the minima, with closed shells kept unpolarised. Lower electronic states were searched for at both minima's structures, and not at the other points. The points take a looser SCF tolerance than the default, which moved a test's energy by under 0.2 meV. Where the carrier leaves its orbital on the defect, the difference of the two curves is extended as a straight line. Levels have Kumagai and Oba's correction (Phys. Rev. B 89, 195205), and count from that method's own band edges. The ions beyond the cell are added, as a second vibration that a point charge displaces, to the relaxation energies, Huang–Rhys factors, light, barriers and cross-sections. Cross-sections follow Alkauskas, Yan and Van de Walle (Phys. Rev. B 90, 075202), on each method's anharmonic curves. All take HSE06's electron–phonon coupling with the bands within 26 meV of the edge, uncorrected for the cell's charge, and a point charge's Sommerfeld factor at HSE06's harmonic mean mass. That analysis is by our own code. There is no spin–orbit coupling, dispersion term, vibrational entropy or narrowing of the gap by vibrations.", "lab_check": {"result": "This kind missed most of the marks that were set before it was compared with measurements. Only its levels passed. The figures are HSE06's, mostly for Si, Ge and GaN, and no gate oxide or silicon nitride was checked.", "levels": "Passed in HSE06 and DD-r²SCAN, and missed in the other two. 55 of 57 were found, and missed by 0.13 eV on average (10% of the gap), and by up to 0.67. DD-r²SCAN's missed by 0.13, HISS's by 0.18 and r²SCAN's by 0.28. Differences within a host missed by 0.14 eV, which is 90% of their mean size, though those over 0.2 eV had the right sign in 93% of pairs. The only three in oxides (Ga₂O₃ and ZnO) were all about 0.4 eV too shallow (34 to 71% of their depth). HSE06's gaps of GaN and AlN are 8% too narrow, and the other hybrids' 5 to 16% too wide. Oxides' gaps may be further off.", "relaxation_energies": "Missed. 20 were too large by 0.17 eV on average (53% of the measured mean), as an offset and not a factor, and the other hybrids' were larger still. In GaN about 0.07 eV of that comes from how the measured ones are defined. Changes within a host were good to 28%, and those over 0.1 eV had the right sign in 96% of pairs. Ten phonon energies were 37% too low, largely as they leave out the ions beyond the cell.", "light": "Missed. All 16 energies were too low, by 0.45 eV on average (17%; DD-r²SCAN's missed by 12% and HISS's by 11%) and by up to 1.3 in ZnO, though changes over 0.2 eV within a host all had the right sign. Ten widths in GaN were within 11% on average, but their order was unreliable.", "cross_sections": "Missed badly. 30 of 44 got a value. The 16 that release under three times their relaxation energy were off by a median factor of 10, and by up to 10⁵. The other 14 were off by a median factor of about 6,000, and by up to 10¹⁰ or more, nearly all too low, as were all 7 at attractive centres.", "barriers": "Missed. The cross-sections' own had a value for only 11, which missed by 0.02 eV on average, or as much as their size. Of the 16 classical barriers on the curves, 8 were under 0.1 eV, and the rest were 0.12 to 2.3 eV. So a high barrier or a small cross-section here doesn't show that the real capture is slow."}, "known_error": "A random sample, of 69 levels of 25 defects, was repeated in HSE06 in a cell about twice as large, at one k-point. In gaps over 2 eV the levels moved by 0.3% of the gap on average, the relaxation energies by 1.5% of their mean and the barriers by 5% of theirs. In narrower gaps those were 1.3%, 7% and 27%, the last mostly in a few cases. Cross-sections typically moved under twofold, but at worst by over 10⁵ (in Ge). By the later, fuller set of those repeats, about one in nine distances between the minima, and one in seven Huang–Rhys factors, moved by 10% or more. Searching 26 crossings in all coordinates changed their barriers by about 20% of their mean, and lowered 5 by over 0.1 eV. In a small cell, VASP's HSE06 repeated 172 sums of the two relaxation energies to 0.3% of their mean in the wider gaps, and to 0.5% in the narrower. In one more it ended in another electronic state, and was 55% higher. A barrier that rests on an extended curve is rough. Searching 61 defects again, with three times the random moves, found a lower state at 7 of their 183 stable charges (4%).", "definitions": "Q is the mass-weighted distance along the straight line from the higher charge's minimum (x = 0) to the lower's (x = 1). A charge's relaxation energy is its energy at the other's structure above its own minimum. Its phonon energy is from the cell's curvature along Q about that minimum, and its Huang–Rhys factor counts the phonons in its relaxation. A barrier on the curves is the least classical energy at which the two states meet, with the carrier at its band's edge. Tunnelling or a crossing off the line can make a real activation energy far lower, and a repulsive centre's field adds to it. Marcus's is (released − λ)²/4λ, for the mean relaxation energy λ, where the two are within twofold. A capture is inverted if it releases more than the final charge's relaxation energy. Light's energies are vertical ones, between the level and that band's edge. They're given where they lie in the gap and both charges keep the carrier on the defect, and don't show that it glows. A width is at half height, for a Gaussian. It takes one vibration along the line for all those in the cell, and so is narrower than they would give wherever soft and stiff ones both take part. A cross-section is for direct capture by many phonons alone, into one final structure, and is the coefficient over √(3kT/m), with the density-of-states mass. It leaves out capture through excited or hydrogen-like states, other vibrations, Auger capture and light, so a real one can be far larger. The carrier is taken to be in its band, though many oxides trap holes by themselves. A host's atom between the sites, with an empty site beside it, has sometimes just swung aside by about 1 Å, with its bonds whole. A small v is a vacancy.", "notes_with_values_in_HSE06_unless_they_name_another_method": ["Some of these results are doubtful; see the notes after them."], "band_gap_eV": {"HSE06": 5.47, "DD-r²SCAN": 6.24, "HISS": 6.16, "r²SCAN": 4.39}, "level_above_valence_band_eV": {"HSE06": 0.26, "DD-r²SCAN": 0.73, "HISS": 0.71}, "distance_between_the_minima_u½Å": {"HSE06": 3.06, "DD-r²SCAN": 3.02, "HISS": 3.25}, "longest_move_of_an_atom_Å": {"HSE06": 0.22, "DD-r²SCAN": 0.22, "HISS": 0.25}, "part_of_each_relaxation_energy_from_ions_beyond_the_cell_eV": 0.33, "states": [{"charge": 1, "net_spin_μB": 4, "structure_in_HSE06": "A 12-fold site of La is empty.", "relaxation_is_a_rough_one_from_an_extended_curve_in": "HSE06, DD-r²SCAN and HISS", "relaxation_energy_eV": {"HSE06": 0.84, "DD-r²SCAN": 1.11, "HISS": 1.25}, "phonon_energy_meV": {"HSE06": 23, "DD-r²SCAN": 28, "HISS": 28}, "Huang_Rhys_factor": {"HSE06": 26.0, "DD-r²SCAN": 33.0, "HISS": 37.0}}, {"charge": 0, "net_spin_μB": 3, "structure_in_HSE06": "A 12-fold site of La is empty.", "relaxation_energy_eV": {"HSE06": 0.99, "DD-r²SCAN": 1.18, "HISS": 1.37}, "phonon_energy_meV": {"HSE06": 28, "DD-r²SCAN": 31, "HISS": 32}, "Huang_Rhys_factor": {"HSE06": 28.0, "DD-r²SCAN": 31.0, "HISS": 37.0}}], "electron_capture": {"reaction": "v_La(+1) + e⁻ → v_La(0)", "centre": "attractive", "energy_released_eV": {"HSE06": 5.21, "DD-r²SCAN": 5.51, "HISS": 5.45}, "barrier_rests_on_an_extended_curve_in": "HSE06, DD-r²SCAN and HISS", "barrier_on_the_curves_eV": {"HSE06": "over 2.5", "DD-r²SCAN": "over 2.5", "HISS": "over 2.5"}, "Marcus's_barrier_eV": {"HSE06": "over 2.5", "DD-r²SCAN": "over 2.5", "HISS": "over 2.5"}, "emitted_light_eV": {"HSE06": 4.22, "DD-r²SCAN": 4.33, "HISS": 4.08}, "its_width_at_0_K_eV": {"HSE06": 0.44, "HISS": 0.5}, "doubts_on_the_cross_section": "In HSE06 the capture releases over three times its relaxation energy, where one vibration gives far too little, and other routes usually take over. An attractive centre often captures much faster through its hydrogen-like states.", "direct_multiphonon_cross_section_at_300_K_cm²": {"HSE06": "under 1e-24", "DD-r²SCAN": "under 1e-24", "HISS": "under 1e-24"}, "in_HSE06": {"coupling_eV_per_u½Å": 0.016, "coupling_taken_at": "v_La(+1)", "Sommerfeld_factor_at_300_K": 4.6}}, "hole_capture": {"reaction": "v_La(0) + h⁺ → v_La(+1)", "centre": "neutral", "energy_released_eV": {"HSE06": 0.26, "DD-r²SCAN": 0.73, "HISS": 0.71}, "barrier_rests_on_an_extended_curve_in": "HSE06, DD-r²SCAN and HISS", "barrier_on_the_curves_eV": {"DD-r²SCAN": 0.04, "HISS": 0.07}, "Marcus's_barrier_eV": {"HSE06": 0.12, "DD-r²SCAN": 0.04, "HISS": 0.07}, "absorbed_light_that_frees_the_carrier_eV": {"HSE06": 1.25, "DD-r²SCAN": 1.92, "HISS": 2.08}, "direct_multiphonon_cross_section_at_300_K_cm²": {"HSE06": 1e-16, "DD-r²SCAN": 1.9e-15, "HISS": 5.5e-16}, "its_range_among_the_hybrids_in_decades": 1.3, "in_HSE06": {"coupling_eV_per_u½Å": 0.015, "coupling_taken_at": "v_La(+1)", "Sommerfeld_factor_at_300_K": 1.0, "coefficient_at_300_K_cm³_per_s": 7.4e-10, "cross_section_cm²": {"150 K": 2.6e-17, "450 K": 2.1e-16}, "its_activation_energy_near_300_K_eV": 0.05}}, "agreement_between_methods": {"the_level_lies": {"in the gap's lower half": "HSE06, DD-r²SCAN and HISS"}, "the_lower_barrier_on_the_curves_is": {"the hole's": "HSE06, DD-r²SCAN and HISS"}, "the_electron's_capture_is": {"inverted": "HSE06, DD-r²SCAN and HISS"}, "the_hole's_capture_is": {"not inverted": "HSE06, DD-r²SCAN and HISS"}, "range_of_λ_among_the_hybrids_as_percent_of_its_mean": 35}, "atoms_in_HSE06": {"orbital_that_takes_the_carrier": "By Löwdin's projections at x = 0.5 and one k-point, which can make like atoms differ, it has 43% on O4 (mostly p), 8% on O14 (mostly p), 7% on O10 (mostly p) and 5% on O13 (mostly p), and 9% on the half of the atoms that is furthest from the defect.", "bonds_and_near_distances_that_change_most_Å_from_+1_to_0": ["O4–La4 2.870 → 2.569", "O5–O4 4.712 → 4.929", "O12–O4 3.943 → 4.158", "La4–O17 2.538 → 2.699", "La2–O4 2.609 → 2.468", "O2–O4 3.50 → 3.64", "La3–O14 2.965 → 2.837", "O14–La5 2.796 → 2.671", "La1–O15 2.774 → 2.665"], "shortest_distances_between_a_vacancy's_neighbours_Å": ["O–O 2.63 → 2.73 (2.68 in the perfect crystal)", "O–O 2.69 → 2.73 (2.70 in the perfect crystal)", "O–O 2.68 → 2.76 (2.68 in the perfect crystal)", "O–O 2.71 → 2.73 (2.70 in the perfect crystal)", "O–O 2.72 → 2.73 (2.68 in the perfect crystal)", "O–O 2.73 → 2.73 (2.68 in the perfect crystal)"], "columns": "atom | place at x = 0, in Å from the defect's middle | move to x = 1, in Å | moments at x = 0 and 1, in μB | Bader charges likewise", "nearest_atoms": ["O1 | 1.25 2.16 -0.01 | 0.00 0.01 0.01 | 0.73 0.72 | -1.02 -1.03", "O2 | -2.50 -0.01 0.03 | 0.00 0.02 -0.03 | 0.72 0.72 | -1.03 -1.03", "O3 | 1.26 -2.21 -0.02 | -0.01 0.04 0.02 | 0.71 0.72 | -1.03 -1.03", "O4 | -0.10 -1.50 2.11 | -0.07 -0.13 0.16 | 0.69 0.02 | -1.05 -1.58", "O5 | 1.48 -0.66 -2.25 | 0.01 -0.01 -0.02 | 0.04 0.02 | -1.57 -1.58", "O6 | -1.33 -0.93 -2.26 | 0.00 -0.03 -0.01 | 0.02 0.02 | -1.58 -1.58", "O7 | -1.30 0.97 2.27 | -0.03 -0.02 0.00 | 0.05 0.02 | -1.56 -1.58", "O8 | -0.16 1.64 -2.30 | -0.01 -0.02 0.03 | 0.02 0.02 | -1.58 -1.58", "O9 | 1.49 0.73 2.31 | 0.00 -0.06 -0.03 | 0.03 0.02 | -1.57 -1.58", "O10 | -1.42 -2.50 0.01 | -0.05 -0.02 0.00 | 0.10 0.03 | -1.53 -1.57", "O11 | -1.46 2.51 -0.02 | 0.00 0.02 0.02 | 0.03 0.03 | -1.57 -1.57", "O12 | 2.91 -0.02 0.04 | 0.00 0.02 -0.04 | 0.03 0.03 | -1.57 -1.57", "Al1 | 0.00 0.00 -3.22 | 0.00 0.00 0.00 | 0.00 0.00 | 2.59 2.59", "Al2 | 0.01 0.08 3.27 | -0.01 -0.07 -0.04 | 0.01 0.00 | 2.59 2.59", "La1 | -0.01 3.08 2.17 | -0.01 -0.03 0.01 | 0.00 0.00 | 2.21 2.20", "La2 | -2.71 -1.55 2.21 | 0.07 0.01 -0.02 | 0.00 0.00 | 2.21 2.20", "O13 | 1.43 -3.63 2.17 | 0.03 -0.08 -0.04 | 0.08 0.03 | -1.55 -1.57", "O14 | 1.21 -1.00 4.29 | 0.04 0.09 0.10 | 0.08 0.00 | -1.54 -1.59", "O15 | 0.15 1.51 4.46 | 0.01 0.04 -0.07 | 0.00 0.00 | -1.60 -1.59", "O16 | -1.24 -3.96 2.24 | -0.01 -0.11 -0.06 | 0.01 0.00 | -1.60 -1.60", "La3 | 2.68 1.57 4.39 | -0.02 -0.02 -0.01 | 0.00 0.00 | 2.19 2.19", "La4 | -0.02 -3.15 4.46 | 0.02 0.07 -0.08 | 0.01 0.00 | 2.19 2.19", "La5 | -0.01 0.01 6.58 | 0.01 -0.01 -0.03 | 0.00 0.00 | 2.20 2.20", "O17 | -0.18 -4.62 6.52 | 0.00 -0.03 0.05 | 0.00 0.00 | -1.58 -1.59"]}, "curves_in_HSE06": {"columns": "x | Q in u½Å | the cell's energy in eV above its own minimum, of v_La(+1) | of v_La(0). Brackets mark a point that the curve leaves out, as one charge's electrons are changing their state there or before it, and a dash one that wasn't obtained.", "points": ["-1.91 | -5.85 | 2.587 | –", "-1.41 | -4.31 | 1.400 | –", "-0.94 | -2.87 | 0.610 | (1.750)", "-0.50 | -1.53 | 0.168 | 1.199", "0.00 | 0.00 | 0.000 | 0.663", "0.25 | 0.76 | 0.036 | 0.417", "0.50 | 1.53 | 0.129 | 0.202", "0.75 | 2.29 | (0.223) | 0.054", "1.00 | 3.06 | (0.249) | 0.000", "1.41 | 4.31 | (0.412) | 0.161", "1.78 | 5.44 | (0.859) | 0.621", "2.15 | 6.57 | (1.644) | 1.423", "2.51 | 7.69 | (2.830) | 2.628"]}, "host_crystal": {"primitive_cell_Å": ["-2.6844 1.5498 4.3704", "-2.6844 -1.5498 -4.3704", "0.0000 -3.0997 4.3704"], "supercell_matrix": [[-1, 1, -1], [-1, 1, 3], [3, 1, -1]], "nearest_image_Å": 13.1, "means_over_directions_in_r²SCAN": {"optical_permittivity": 4.42, "static_permittivity": 27.1, "mean_longitudinal_optical_phonon_meV": 78}, "masses_of_one_band_and_valley_in_HSE06": {"electron": {"density_of_states": 0.57, "harmonic_mean": 0.56}, "hole": {"density_of_states": 2.6, "harmonic_mean": 1.6}}}, "notes_on_the_results": {"notes_with_values_in_HSE06_unless_they_name_another_method": ["In the search for starts v_La(0) had another spin within 0.1 eV, so its spin is undecided.", "In HSE06 the carrier moves to other atoms on the way to the conduction band, and the curves follow it. Its first orbital might give a lower barrier.", "In HSE06, DD-r²SCAN and HISS a second electron changes its orbital between the two states, so a real capture probably passes through an excited state.", "In DD-r²SCAN the curves leave out one or more points at or between the minima, from where the energy or slope breaks from their trend, so barriers beyond that are less sure.", "In r²SCAN a carrier spread over the cell on relaxing, so there are no values."]}, "run_times": ["HSE06 relaxation and search for lower electronic states in our DFT code, 3 runs (159 atoms): 30 to 41 s each on one H100.", "HSE06 in our DFT code: both charges' relaxations, the points of both curves, and the searches for lower electronic states (159 atoms): 285 s on one H100.", "HSE06 relaxation of the perfect supercell, and band edges in the primitive cell, in our DFT code (160 atoms): 13 s on one H100.", "HSE06 electron–phonon couplings with the band edges in our DFT code (159 atoms): 157 s on one H100.", "DD-r²SCAN in our DFT code: both charges' relaxations, the points of both curves, and the searches for lower electronic states (159 atoms): 336 s on one H100.", "DD-r²SCAN relaxation of the perfect supercell, and band edges in the primitive cell, in our DFT code (160 atoms): 14 s on one H100.", "HISS in our DFT code: both charges' relaxations, the points of both curves, and the searches for lower electronic states (159 atoms): 385 s on one H100.", "HISS relaxation of the perfect supercell, and band edges in the primitive cell, in our DFT code (160 atoms): 25 s on one H100.", "r²SCAN in our DFT code: both charges' relaxations, the points of both curves, and the searches for lower electronic states (159 atoms): 1,812 s on 32 vCPUs (AMD EPYC 9755).", "r²SCAN relaxation of the perfect supercell, and band edges in the primitive cell, in our DFT code (160 atoms): 40 s on 32 vCPUs (Intel Xeon)."]}